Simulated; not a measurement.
{"material": "amorphous SiO₂/largely crystalline HfO₂ with an oxide layer of 75% Ti and 25% Dy", "family": "dipole layers between amorphous silica and largely crystalline hafnia", "design": {"dopant": "Dy", "codopant": "Ti", "share": 75}, "added_cations_1e14_per_cm2": {"Dy": 1.81, "Ti": 5.44}, "method": "Learned potentials made this structure. NEP89 quenched the two films, and PET-MAD relaxed them, and then, with every mass set to 25 u, melted the middle of the stack at 5000 K, held it at 3200 K for 4.5 ps, cooled it to 1400 K in 9 ps and then to 100 K, and relaxed it. r²SCAN in our DFT code at 500 eV (PAW, Γ point, dipole correction) then relaxed it for up to 12 steps, towards 0.12 eV/Å. Atoms tagged 0 stayed where the potentials put them, and those tagged 2 moved as one body. The undoped stacks' and crystalline oxides' values were calculated beforehand in our DFT code, with the same PAW files. A threshold shift is the vacuum step of a blank, which is the same stack with a layer of HfO₂, less this stack's. The learned potential is poor for open 4f shells, so it melted Y in place of Dy, and only the DFT relaxation tells the two apart. There Dy is trivalent, with its 4f electrons held in the core, so their levels are left out of the gap.", "check_against_measurements": "This method missed its check: for six elements, differences between mean shifts were 0.32 V off, where 0.25 was allowed and predicting no change gives 0.44. That supports a large change's direction, and not its size. The other quantities are unchecked. Measured with Dy alone, in other stacks: about −0.25 V from a 1 nm cap, of which an unknown share reached the interface (Van Elshocht et al., Journal of Vacuum Science and Technology B 27, 209, 2009). Measured with Ti alone, in other stacks: about +0.25 V for 1 nm of its oxide (Maeng et al., Applied Physics Letters 96, 082905, 2010).", "limits": "There is no silicon channel, gate metal or fixed charge, and the layer was put at the interface by hand. The potentials have no explicit long-range electrostatics. PET-MAD's energies favour large dipoles more than r²SCAN's do, so it probably exaggerates differences between layers. The slab's free faces can set its gap. The melt's height is fixed by an assumed volume for each oxide, which the added thickness mostly repeats.", "note": "This is one small glass. Its step scatters from glass to glass by 0.6 to 1.2 V, depending on the layer, so only the mean of many is a prediction. A state's shares are as our DFT code divides it among the atoms, and another division would give other shares.", "caution": "Some of these results are doubtful; see the notes after them.", "zero_of_the_shifts": "The blank only adds HfO₂ to HfO₂, which should shift nothing, yet its vacuum step lies 0.26 ± 0.05 V from that of the stack with no layer, for an unknown cause. So the zero of these shifts is unsure by about that much, and those from the blank were mostly more negative than the measured ones. This layer's mean shift is negative from the blank and positive from the stack with no layer, so the calculation doesn't show which way it moves a threshold.", "threshold_shift_of_all_cells_V": {"mean": -0.011, "standard_error": 0.064, "cells": 127, "mean_from_the_stack_with_no_layer": 0.257}, "r2SCAN": {"vacuum_step_hafnia_less_silica_eV": -2.15, "slab_gap_eV": 2.872, "highest_filled_state_shares": {"O": 0.95, "Si": 0.03, "Hf": 0.01, "Ti": 0.01, "Dy": 0.01}, "lowest_empty_state_shares": {"O": 0.18, "Si": 0.0, "Hf": 0.03, "Ti": 0.78, "Dy": 0.0}, "threshold_shift_V": 0.469, "largest_force_left_eV_per_angstrom": 0.102, "dopants": {"Dy": {"effective_coordination_number": 5.24, "oxygen_bond_angstrom": 2.26, "share_of_its_oxygens_on_Si": 0.45, "share_of_its_oxygens_on_Hf": 0.55}, "Ti": {"effective_coordination_number": 4.51, "oxygen_bond_angstrom": 1.882, "share_of_its_oxygens_on_Si": 0.28, "share_of_its_oxygens_on_Hf": 0.72}}, "Si_O_Si_bridges": 41, "oxygens_on_one_Si": 14, "O_O_bonds": 0}, "structure_from_the_learned_potentials": {"cell_angstrom": [10.5, 10.5, 29.0], "elements": "O O Si O O Si O Si Si O O O Si O O O O O O O O O O Si O O O O O Si Si O Si Si O O O O Si O O O O Si Si O Si Si Si O O Si Si O Si O O O Si O O O Si O Si O O Si O O O Si O O Hf O O O Hf O Hf O O O O O O Hf O O Hf O O O O O Hf O Hf O Hf O Hf O Hf Hf O Hf Hf Hf O Hf O O Hf O O Hf O Hf O Hf O O O O O O O O Hf Hf O Hf O O O O Hf O Hf O O O Ti Ti O O O O Ti O O O Ti Ti O Ti O O Dy Dy O O O O O", "tags": "10111001000001111011110001100110010111100010001010000010110100100001101012122121121112211211112112221122221222212121212211221221111211122221121211111111111111111111111", "positions_angstrom": [[6.985, 7.47, 11.397], [4.267, 9.809, 8.745], [2.79, 1.787, 11.558], [1.218, 4.957, 11.649], [1.458, 2.478, 12.213], [1.011, 0.326, 6.698], [6.202, 9.382, 6.825], [9.464, 0.735, 15.064], [4.406, 6.244, 7.167], [1.91, 1.123, 5.596], [3.037, 5.492, 7.557], [6.726, 3.792, 5.137], [10.164, 8.204, 6.585], [1.286, 6.586, 9.712], [2.885, 6.408, 17.932], [7.192, 2.396, 12.616], [1.483, 9.027, 13.238], [7.624, 4.59, 7.555], [2.548, 9.236, 10.679], [0.174, 8.52, 15.781], [4.006, 2.858, 11.454], [2.606, 1.195, 10.04], [8.337, 10.475, 7.815], [10.288, 6.881, 9.127], [7.386, 8.302, 8.864], [1.761, 3.99, 9.263], [8.331, 9.752, 10.892], [5.408, 3.419, 7.419], [9.9, 5.67, 8.121], [2.765, 9.418, 12.325], [4.584, 8.032, 14.408], [10.489, 1.35, 7.403], [3.357, 1.663, 6.123], [1.986, 5.249, 10.266], [8.288, 2.269, 6.484], [5.014, 4.989, 16.383], [3.549, 7.23, 15.301], [3.595, 5.294, 10.462], [8.002, 8.271, 10.387], [9.252, 4.658, 5.633], [2.946, 2.609, 7.404], [0.332, 9.541, 5.972], [5.83, 6.933, 14.194], [2.288, 4.052, 7.732], [7.985, 3.82, 6.165], [8.599, 2.178, 9.119], [0.18, 8.693, 14.189], [4.647, 9.438, 7.204], [2.784, 10.224, 9.342], [0.233, 6.815, 5.95], [1.908, 10.267, 7.922], [6.268, 4.406, 8.408], [8.918, 1.454, 7.722], [4.84, 5.424, 5.801], [10.295, 5.923, 14.569], [10.433, 8.205, 8.199], [4.006, 8.536, 12.955], [5.978, 3.899, 9.932], [7.622, 9.087, 7.479], [9.264, 7.208, 10.312], [4.16, 0.255, 6.351], [5.475, 5.844, 8.375], [0.431, 3.747, 12.35], [4.175, 7.852, 6.957], [10.364, 5.351, 6.588], [8.543, 8.26, 6.426], [1.026, 4.237, 6.731], [4.72, 4.225, 10.969], [5.384, 4.988, 12.214], [4.233, 2.712, 5.207], [3.129, 0.507, 12.503], [5.255, 3.833, 5.822], [8.361, 2.409, 17.911], [6.766, 0.785, 23.803], [7.056, 2.456, 19.769], [6.769, 4.284, 23.812], [1.514, 0.783, 23.803], [5.673, 9.283, 18.072], [2.81, 9.525, 23.434], [10.312, 4.504, 13.699], [7.007, 6.006, 19.711], [9.536, 2.532, 22.044], [5.758, 0.731, 19.999], [5.85, 2.767, 18.062], [5.751, 0.811, 16.637], [9.207, 7.784, 23.855], [6.814, 6.031, 21.851], [4.414, 4.267, 18.519], [5.687, 4.142, 20.212], [6.811, 9.534, 21.846], [1.592, 6.107, 19.662], [0.758, 0.789, 20.077], [2.99, 1.226, 16.8], [5.648, 7.931, 20.256], [6.815, 2.541, 21.849], [3.145, 9.723, 18.777], [9.525, 4.279, 18.473], [1.562, 6.029, 21.851], [2.813, 2.528, 23.437], [6.766, 7.786, 23.804], [7.137, 9.487, 19.662], [0.363, 4.318, 20.173], [8.062, 9.531, 23.429], [4.282, 9.527, 22.044], [0.148, 0.782, 22.329], [8.063, 2.53, 23.433], [8.372, 0.778, 19.924], [8.063, 6.031, 23.436], [2.811, 6.026, 23.438], [0.148, 7.781, 22.33], [3.956, 7.778, 23.861], [4.392, 0.724, 18.182], [3.961, 4.277, 23.863], [8.249, 9.812, 17.864], [5.397, 7.779, 22.333], [0.42, 7.795, 20.256], [4.285, 6.029, 22.05], [2.937, 5.413, 16.022], [1.514, 7.778, 23.806], [0.151, 4.282, 22.334], [0.354, 9.445, 18.405], [9.841, 0.694, 18.401], [9.207, 0.779, 23.854], [9.534, 9.533, 22.038], [7.258, 3.511, 15.43], [3.955, 0.773, 23.856], [1.565, 2.538, 21.85], [2.926, 4.551, 19.976], [2.826, 7.727, 20.145], [3.591, 2.178, 19.284], [4.213, 7.84, 18.755], [5.402, 4.281, 22.337], [9.122, 5.862, 15.698], [1.793, 2.786, 19.777], [5.362, 9.229, 15.182], [4.287, 2.531, 22.05], [1.561, 9.529, 21.847], [9.21, 4.28, 23.857], [5.396, 0.779, 22.331], [7.318, 7.764, 16.322], [6.998, 5.671, 15.838], [1.518, 4.281, 23.811], [9.414, 2.126, 14.271], [9.535, 6.031, 22.047], [6.714, 9.528, 16.385], [6.547, 6.253, 12.652], [8.233, 4.213, 19.977], [1.184, 5.937, 15.348], [9.737, 10.045, 13.987], [8.095, 7.674, 19.464], [1.521, 9.304, 19.828], [5.339, 6.109, 18.631], [7.677, 5.255, 13.643], [9.492, 3.206, 11.826], [8.288, 3.369, 13.506], [7.032, 2.151, 16.579], [0.074, 5.953, 18.243], [1.8, 2.46, 16.428], [10.105, 7.25, 13.611], [7.788, 5.375, 17.781], [9.458, 7.739, 17.384], [8.376, 1.398, 11.034], [2.315, 3.494, 15.124], [10.488, 0.999, 16.318], [2.596, 3.857, 17.527], [0.415, 2.64, 18.197], [7.922, 0.556, 15.663]]}, "structure_after_r2SCAN": {"cell_angstrom": [10.5, 10.5, 29.0], "elements": "O O Si O O Si O Si Si O O O Si O O O O O O O O O O Si O O O O O Si Si O Si Si O O O O Si O O O O Si Si O Si Si Si O O Si Si O Si O O O Si O O O Si O Si O O Si O O O Si O O Hf O O O Hf O Hf O O O O O O Hf O O Hf O O O O O Hf O Hf O Hf O Hf O Hf Hf O Hf Hf Hf O Hf O O Hf O O Hf O Hf O Hf O O O O O O O O Hf Hf O Hf O O O O Hf O Hf O O O Ti Ti O O O O Ti O O O Ti Ti O Ti O O Dy Dy O O O O O", "tags": "10111001000001111011110001100110010111100010001010000010110100100001101012122121121112211211112112221122221222212121212211221221111211122221121211111111111111111111111", "positions_angstrom": [[6.955, 7.554, 11.324], [4.267, 9.809, 8.745], [2.852, 1.77, 11.493], [1.45, 4.951, 11.711], [1.466, 2.386, 12.109], [1.011, 0.326, 6.698], [6.202, 9.382, 6.825], [9.703, 0.707, 14.622], [4.406, 6.244, 7.167], [1.91, 1.123, 5.596], [3.037, 5.492, 7.557], [6.726, 3.792, 5.137], [10.164, 8.204, 6.585], [1.278, 6.58, 9.735], [3.27, 6.354, 17.656], [7.263, 2.601, 12.297], [1.731, 8.918, 13.137], [7.624, 4.59, 7.555], [2.593, 9.22, 10.611], [0.482, 8.436, 15.592], [4.013, 2.89, 11.42], [2.639, 1.196, 9.986], [8.337, 10.475, 7.815], [10.288, 6.881, 9.127], [7.386, 8.302, 8.864], [1.79, 4.003, 9.276], [8.434, 9.769, 10.862], [5.408, 3.419, 7.419], [9.9, 5.67, 8.121], [2.949, 9.395, 12.212], [4.851, 8.093, 14.228], [10.489, 1.35, 7.403], [3.357, 1.663, 6.123], [2.059, 5.276, 10.254], [8.288, 2.269, 6.484], [5.369, 4.986, 16.111], [3.855, 7.335, 15.206], [3.672, 5.338, 10.402], [8.04, 8.313, 10.355], [9.252, 4.658, 5.633], [2.946, 2.609, 7.404], [0.332, 9.541, 5.972], [6.054, 6.944, 14.045], [2.288, 4.052, 7.732], [7.985, 3.82, 6.165], [8.599, 2.178, 9.119], [0.415, 8.562, 14.012], [4.647, 9.438, 7.204], [2.797, 10.226, 9.306], [0.233, 6.815, 5.95], [1.908, 10.267, 7.922], [6.268, 4.406, 8.408], [8.918, 1.454, 7.722], [4.84, 5.424, 5.801], [10.585, 5.819, 14.431], [10.433, 8.205, 8.199], [4.241, 8.544, 12.779], [6.008, 3.925, 9.934], [7.622, 9.087, 7.479], [9.258, 7.199, 10.31], [4.16, 0.255, 6.351], [5.475, 5.844, 8.375], [0.561, 3.736, 12.257], [4.175, 7.852, 6.957], [10.364, 5.351, 6.588], [8.543, 8.26, 6.426], [1.026, 4.237, 6.731], [4.753, 4.246, 10.953], [5.411, 4.986, 12.223], [4.233, 2.712, 5.207], [3.256, 0.492, 12.417], [5.255, 3.833, 5.822], [8.7, 2.451, 17.583], [7.153, 0.844, 23.459], [7.431, 2.515, 19.434], [7.156, 4.344, 23.469], [1.902, 0.842, 23.46], [6.011, 9.324, 17.745], [3.197, 9.584, 23.091], [10.511, 4.319, 13.713], [7.365, 6.054, 19.393], [9.923, 2.592, 21.7], [6.122, 0.787, 19.662], [6.206, 2.822, 17.747], [6.069, 0.853, 16.334], [9.594, 7.844, 23.512], [7.201, 6.09, 21.507], [4.758, 4.318, 18.227], [6.066, 4.206, 19.877], [7.198, 9.594, 21.502], [1.96, 6.142, 19.336], [1.108, 0.858, 19.728], [3.294, 1.251, 16.498], [5.989, 8.005, 19.916], [7.202, 2.6, 21.505], [3.493, 9.771, 18.454], [9.876, 4.332, 18.118], [1.95, 6.088, 21.507], [3.2, 2.588, 23.093], [7.154, 7.845, 23.461], [7.478, 9.548, 19.336], [0.731, 4.341, 19.818], [8.449, 9.59, 23.086], [4.67, 9.586, 21.7], [0.536, 0.842, 21.986], [8.45, 2.59, 23.09], [8.748, 0.834, 19.581], [8.45, 6.091, 23.092], [3.198, 6.086, 23.095], [0.535, 7.841, 21.986], [4.343, 7.838, 23.518], [4.723, 0.768, 17.866], [4.348, 4.336, 23.519], [8.575, 9.865, 17.534], [5.784, 7.838, 21.99], [0.774, 7.858, 19.905], [4.672, 6.088, 21.707], [3.299, 5.414, 15.736], [1.901, 7.838, 23.462], [0.539, 4.341, 21.99], [0.695, 9.53, 18.054], [10.177, 0.754, 18.036], [9.594, 0.838, 23.511], [9.921, 9.592, 21.694], [7.628, 3.518, 15.123], [4.342, 0.833, 23.513], [1.952, 2.598, 21.506], [3.281, 4.579, 19.67], [3.174, 7.779, 19.789], [3.961, 2.239, 18.96], [4.562, 7.876, 18.412], [5.789, 4.34, 21.994], [9.45, 5.772, 15.586], [2.14, 2.821, 19.41], [5.693, 9.297, 14.899], [4.674, 2.59, 21.706], [1.948, 9.589, 21.504], [9.598, 4.339, 23.513], [5.784, 0.838, 21.988], [7.661, 7.792, 16.036], [7.305, 5.744, 15.588], [1.905, 4.341, 23.468], [9.48, 1.852, 13.512], [9.922, 6.091, 21.703], [7.058, 9.578, 16.087], [6.662, 6.236, 12.485], [8.62, 4.248, 19.655], [1.521, 5.875, 15.11], [9.922, 9.85, 13.759], [8.443, 7.743, 19.181], [1.87, 9.365, 19.477], [5.699, 6.168, 18.321], [7.921, 5.352, 13.442], [9.61, 3.481, 11.587], [8.41, 3.442, 13.231], [7.351, 2.18, 16.284], [0.425, 6.002, 17.952], [2.137, 2.495, 16.062], [10.361, 7.109, 13.446], [8.093, 5.423, 17.532], [9.751, 7.761, 17.182], [8.65, 1.401, 11.058], [2.769, 3.51, 14.788], [10.742, 1.129, 15.822], [2.905, 3.866, 17.212], [0.747, 2.663, 17.816], [8.206, 0.599, 15.343]]}, "notes_on_the_results": {"known_limit": "Where our DFT code holds a lanthanide's 4f shell in the core, it uses pslibrary's PAW files with an added f projector. That projector was set by agreement with VASP, so a repeat in VASP isn't wholly independent. "}, "run_times": ["melt and quench of 2 cells with the learned potential PET-MAD, 64 runs (167 atoms): 2,048 to 5,146 s each on 4 vCPUs (AMD EPYC, Intel Xeon).", "r²SCAN relaxation in our DFT code, 127 runs (167 atoms): 100 to 1,174 s each on 16 vCPUs (AMD EPYC, Intel Xeon).", "HSE06 single point in our DFT code, 4 runs (167 atoms): 507 to 1,115 s each on 16 vCPUs (AMD EPYC, Intel Xeon)."]}